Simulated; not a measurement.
{"formula": "C30H30ClNO6S", "space_group": "P1", "property": "orbital make-up of the electronic states", "method": {"name": "r²SCAN+rVV10, with Löwdin's projections of the states", "program": "our DFT code", "known_error": "In our tests on 61 crystals, our DFT code and VASP agreed within 0.05 eV on a centre and 1 point on a share nine times in ten, but another choice of orbitals often changes a share by 10 to 60% of itself, and typically moves a centre by 0.1 eV, or by 0.3 for an early metal's d and 0.7 for a metal's p."}, "notes": ["Our DFT code projects the states on free atoms' orbitals, made orthogonal by Löwdin's method, and our own script averages over energy, so counts and shares are approximate.", "A shell's centre is the mean energy of the middle 80% of its filled states, over all its element's atoms, and its marks are the means around their 10% and 90% points. Its count includes its share of the bonds, so a formally empty shell has one too.", "Energies are from the valence-band top, and states are counted down to −12 eV. A shell may have gaps between its marks, so its centre is a mean and needn't be a level. Weight in a distant band can pull a mark far out, and the centre too.", "The shares of the highest filled and the lowest empty state are means over any states that are degenerate with them. Those within 0.3 eV can differ, since a flatter band nearby can outweigh that state.", "The rest of the states lies in shells that aren't named, such as most elements' outer s, or in no orbital, as between the atoms.", "The remaining notes are on the crystal's structure and ground state.", "In a crystal of molecules, the gap in r²SCAN+rVV10 was typically 35 to 45% narrower than by G₀W₀ in our tests."], "caution": "Some of these results are doubtful; see the notes after them.", "values": {"filled_shells": {"C 2p": {"electrons_per_atom": 2.8, "centre_eV": -5.41, "lower_mark_eV": -9.5, "upper_mark_eV": -1.8}, "H 1s": {"electrons_per_atom": 0.7, "centre_eV": -5.85, "lower_mark_eV": -9.9, "upper_mark_eV": -3.2}, "O 2p": {"electrons_per_atom": 4.4, "centre_eV": -4.61, "lower_mark_eV": -8.2, "upper_mark_eV": -2.1}, "N 2p": {"electrons_per_atom": 3.4, "centre_eV": -5.5, "lower_mark_eV": -10.7, "upper_mark_eV": -1.1}, "S 3p": {"electrons_per_atom": 1.5, "centre_eV": -8.05, "lower_mark_eV": -10.7, "upper_mark_eV": -4.8}, "Cl 3p": {"electrons_per_atom": 5.1, "centre_eV": -3.91, "lower_mark_eV": -7.1, "upper_mark_eV": -2.1}}, "shares_within_0.3_eV_of_the_valence_band_top_percent": {"C 2p": 62, "O 2p": 28, "H 1s": 7, "the rest": 2}, "shares_within_0.3_eV_of_the_conduction_band_bottom_percent": {"C 2p": 75, "O 2p": 8, "S 3p": 5, "H 1s": 4, "N 2p": 2, "the rest": 7}, "shares_of_the_highest_filled_state_percent": {"C 2p": 62, "O 2p": 28, "H 1s": 7, "the rest": 2}, "shares_of_the_lowest_empty_state_percent": {"C 2p": 75, "O 2p": 8, "S 3p": 5, "H 1s": 4, "N 2p": 1, "the rest": 7}}, "structure": {"cell": {"a": 7.988, "b": 9.189, "c": 10.115, "alpha": 68.39, "beta": 78.24, "gamma": 84.27}, "sites": [["C", "1a", 0, 0, 0], ["C", "1a", 0.0043, 0.8447, 0.5839], ["C", "1a", 0.035, 0.4766, 0.8915], ["C", "1a", 0.1201, 0.4747, 1.0122], ["C", "1a", 0.1328, 0.8341, 0.2506], ["C", "1a", 0.1396, 0.1402, 0.3772], ["C", "1a", 0.1599, 0.0347, 0.0154], ["C", "1a", 0.2281, 0.9513, 0.138], ["C", "1a", 0.237, 0.2805, 0.3685], ["C", "1a", 0.2564, -0.0003, 0.4454], ["C", "1a", 0.32, 0.2129, 0.5003], ["C", "1a", 0.3251, 0.0506, 0.549], ["C", "1a", 0.3876, 0.2906, 0.5713], ["C", "1a", 0.3945, 0.9605, 0.6701], ["C", "1a", 0.4582, 0.2031, 0.6925], ["C", "1a", 0.46, 0.0374, 0.7432], ["C", "1a", 0.503, 0.8001, 0.9341], ["C", "1a", 0.5205, 0.4329, 0.7254], ["C", "1a", 0.6349, 0.429, 0.1859], ["C", "1a", 0.6721, 0.2746, 0.1965], ["C", "1a", 0.6974, 0.4846, 0.2763], ["C", "1a", 0.7709, 0.1761, 0.2931], ["C", "1a", 0.7983, 0.3879, 0.3729], ["C", "1a", 0.8368, 0.234, 0.3811], ["C", "1a", 0.9039, 0.9736, 0.566], ["C", "1a", 0.9066, 0.8824, 0.1145], ["C", "1a", 0.9353, 0.0852, 0.862], ["C", "1a", 0.9451, 0.6957, 0.7021], ["C", "1a", 0.9618, 0.135, 0.4742], ["C", "1a", 0.9706, 0.8006, 0.2404], ["H", "1a", 0.0863, 0.3838, 0.8499], ["H", "1a", 0.0362, 0.0874, 0.7703], ["H", "1a", 0.071, 0.5711, 0.0491], ["H", "1a", 0.0922, 0.3652, 0.1033], ["H", "1a", 0.123, 0.1439, 0.2717], ["H", "1a", 0.1537, 0.3825, 0.3678], ["H", "1a", 0.2587, 0.4829, 0.9783], ["H", "1a", 0.2349, 0.1252, 0.9279], ["H", "1a", 0.3332, 0.3171, 0.2695], ["H", "1a", 0.3552, 0.9754, 0.145], ["H", "1a", 0.3633, -0.0101, 0.3617], ["H", "1a", 0.3837, 0.417, 0.5334], ["H", "1a", 0.3961, 0.8339, 0.7064], ["H", "1a", 0.3679, 0.7724, 0.9538], ["H", "1a", 0.3894, 0.4809, 0.7251], ["H", "1a", 0.5564, 0.5023, 0.1098], ["H", "1a", 0.5448, 0.7678, 1.0374], ["H", "1a", 0.5804, 0.7365, 0.8695], ["H", "1a", 0.5782, 0.4608, 0.8012], ["H", "1a", 0.5958, 0.4839, 0.6169], ["H", "1a", 0.6635, 0.6027, 0.2731], ["H", "1a", 0.7989, 0.0564, 0.2983], ["H", "1a", 0.7777, 0.9617, 0.6331], ["H", "1a", 0.7818, 0.8552, 0.1046], ["H", "1a", 0.8482, 0.4318, 0.4429], ["H", "1a", 0.8994, 0.2067, 0.8504], ["H", "1a", 0.8968, 0.4659, 0.9246], ["H", "1a", 0.8222, 0.0317, 0.8568], ["H", "1a", 0.8977, 0.7101, 0.3293], ["H", "1a", 0.9715, 0.1918, 0.5507], ["O", "1a", 0.0722, 0.623, 0.7722], ["O", "1a", 0.1183, 0.5945, 0.4899], ["O", "1a", 0.3991, 0.7228, 0.3708], ["O", "1a", 0.5236, 0.2662, 0.7725], ["O", "1a", 0.5259, 0.9644, 0.8661], ["O", "1a", 0.7987, 0.6533, 0.7352], ["N", "1a", 0.1746, 0.8472, 0.5093], ["S", "1a", 0.2159, 0.733, 0.4092], ["Cl", "1a", 0.5917, 0.2053, 0.0837]], "relaxed_in": "r²SCAN+rVV10", "starting_structure": "a measured one from the Crystallography Open Database"}, "ground_state": {"method": "r²SCAN+rVV10", "program": "our DFT code", "energy_above_hull_meV_per_atom": 230, "magnetic_order": "none"}, "notes_on_the_results": {"notes": ["What a shell has below the lowest energy that is counted, as in the 2s bands of N, O and F, is left out, so its count can be short. That limit may run through a band here, so the marks and centres of N 2p and S 3p may depend on it.", "The remaining notes are on the crystal's structure and ground state.", "Its volume ends 5% smaller than in the measured structure from which it began. The calculation leaves out thermal and zero-point expansion."]}, "run_times": {"this_property": ["Our DFT code, r²SCAN+rVV10 single point with density of states (69 atoms, 36 k-points, 294-point k-mesh for the density of states): 5.6 min on 16 vCPUs (AMD EPYC)."]}}